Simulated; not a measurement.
{"formula": "ScNb4S8", "space_group": "P6_3/mmc", "property": "relaxed structure and formation energy", "method": {"name": "r²SCAN", "program": "dft", "known_error": "On compounds other than oxides and halides in our tests, it missed measured formation enthalpies by 0.06 eV per atom and volumes by 1.6% on average. Its competing phases and elements may have used any of our builds. Put on one zero, their energies agreed within 0.13 meV per atom in nine of ten, but about one magnetic run in fifty ended in another state."}, "notes": ["A learned potential took the relaxation's first steps, and DFT finished it. No distortion of lower symmetry was looked for, except any that an order of spins or orbitals brings, so the crystal may be unstable against one.", "The hull is built from a list of measured and predicted phases of these elements, in the same method. Most of those were relaxed by a learned potential and then loosely by DFT, which in a few left the potential's cell as it was.", "In our tests the cohesive energies of 22 transition metals missed by 0.4 eV per atom on average, and a compound carries its elements' errors in proportion.", "The states at the Fermi level are averaged over about 0.1 eV.", "A label such as Nb1 counts that element's sites, in the structure's order.", "Our list of phases has no other structure of this formula, so none was compared."], "values": {"formation_energy_eV_per_atom": -1.528, "energy_above_hull_meV_per_atom": 0, "cohesive_energy_eV_per_atom": 5.63, "band_gap_eV": 0.0, "states_at_fermi_level_per_eV_per_atom": 0.37, "unenhanced_sommerfeld_coefficient_mJ_per_K2_per_mol_of_atoms": 0.88, "density_g_per_cm3": 4.44, "volume_Å3_per_atom": 19.37, "magnetic_order": "none", "dimensions_of_bonding": 3, "is_polar": false, "nearest_neighbours_Å": {"Nb–S": 2.45, "Sc–S": 2.57}, "neighbours": {"Sc": "6 S at 2.57 Å and 2 Nb at 3.23 Å [ScS₆ octahedron, angles 82 to 98°]", "Nb1": "6 S at 2.50 Å, 2 Sc at 3.23 Å and 6 Nb at 3.36 Å [NbS₆ trigonal prism]", "Nb2": "6 S (2 at 2.45 and 4 at 2.51 Å) and 6 Nb (2 at 3.24, 2 at 3.36 and 2 at 3.47 Å) [NbS₆ trigonal prism]", "S1": "3 Nb at 2.45 Å", "S2": "3 Nb (1 at 2.50 and 2 at 2.51 Å) and 1 Sc at 2.57 Å"}, "lowest_mixture_of_other_formulas": [{"formula": "ScNb3S6", "space_group": "P6_322", "share_of_atoms": 0.769, "formation_energy_eV_per_atom": -1.606, "structure_is_by_analogy": true}, {"formula": "NbS2", "space_group": "R3m", "share_of_atoms": 0.231, "formation_energy_eV_per_atom": -1.213, "structure_is_from": "the Materials Project"}], "energy_above_that_mixture_meV_per_atom": -13}, "structure": {"cell": {"a": 6.713, "c": 12.902}, "sites": [["Sc", "2a", 0, 0, 0], ["Nb", "2b", 0, 0, 0.25], ["Nb", "6h", 0.4943, 0.9886, 0.25], ["S", "4f", "1/3", "2/3", 0.1276], ["S", "12k", 0.1677, 0.3354, 0.6293]], "relaxed_in": "r²SCAN", "before_relaxation": {"source": "a guess, made by putting other elements into another crystal's structure, and relaxing or resizing it with learned potentials", "space_group": "P6_3/mmc", "cell": {"a": 6.715, "c": 13.008}, "sites": [["Sc", "2a", 0, 0, 0], ["Nb", "2b", 0, 0, 0.25], ["Nb", "6h", 0.493, 0.986, 0.25], ["S", "4f", "1/3", "2/3", 0.1275], ["S", "12k", 0.1675, 0.335, 0.6304]]}}, "notes_on_the_results": {"notes": ["Through its 6 S, Sc shares faces with 2 Nb, and corners with 12 Nb. Through its 6 S, Nb1 shares faces with 2 Sc, and edges with 6 Nb. Through its 6 S, Nb2 shares edges with 6 Nb, and corners with 4 Sc.", "The formation energy is relative to hcp Sc (ferromagnetic in r²SCAN, unlike the real metal; the moments lower that metal by about 40 meV per Sc atom), bcc Nb and orthorhombic S₈.", "The relaxed crystal is itself among the listed phases, one built by analogy with a form of TiNb₄S₈.", "Weak moments appear on a coarse mesh of k-points, but the finest leaves only a net 0.50 μB in its cell of 26 atoms, which counts as a trace.", "Its Fermi level lies about 0.9 eV below a gap of about 0.3 eV, with 2 holes between them for every 26 atoms."]}, "run_times": {"relaxation_and_ground_state": ["The learned potential PET-MAD, first guess at the structure, which DFT may not use (26 atoms): 15 s on 4 vCPUs (AMD EPYC).", "r²SCAN single point, 2 runs (26 atoms): 13 s (81 k-points, light settings) and 22 s (32 k-points, spin-polarised) on 4 vCPUs (AMD EPYC).", "r²SCAN single point, 11 runs: from 9 s (26 atoms, 81 k-points, spin-polarised, light settings) to 1.7 min (52 atoms, 54 k-points, spin-polarised, light settings) on 16 vCPUs (AMD EPYC), summing to 6.1 min.", "r²SCAN relaxation, 2 runs (26 atoms, 108 k-points): 13 s (4 steps) and 28 s (spin-polarised, 6 steps) on 16 vCPUs (AMD EPYC).", "r²SCAN single point with band energies (26 atoms, 108 k-points, bands at 60 k-points): 15 s on 16 vCPUs (AMD EPYC).", "Together these used 1.9 vCPU-hours."]}}